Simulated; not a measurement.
{"formula": "IrTe6Br3", "space_group": "R-3c", "property": "dielectric response", "method": {"name": "r²SCAN perturbation theory for the field, and r²SCAN+rVV10 finite displacements for the vibrations, at 0 K", "program": "dft"}, "notes": ["In our tests on crystals that have gaps under 1.5 eV and no Pb or Bi, the electronic permittivity was up to 40% off.", "The indices and the reflectance, at normal incidence, hold well below the gap and above the vibrations, and the polarisability is by Clausius and Mossotti's relation. A single permittivity is a mean over directions, and the single index and the reflectance follow from the mean electronic permittivity. The principal indices are listed lowest first, and the birefringence is their spread.", "Tensors have x along a and y in the plane of a and b, and a Born tensor is that of the atom at its site's listed position, with a row for each direction of the field.", "The listed frequencies are harmonic, at Γ and transverse, with each degenerate set given once. Stability away from Γ wasn't calculated.", "The values leave out spin–orbit coupling.", "The remaining notes are on the crystal's structure and ground state.", "In our tests on compounds of Rh, Ir, Pd, Pt or Au with oxygen or a halogen, the gap in r²SCAN+rVV10 was typically 30 to 50% narrower than HSE06's, which may itself be too wide.", "With spin–orbit coupling a gap in r²SCAN+rVV10 is usually too narrow, so it needn't be nearer the real one than the gap without."], "caution": "Some of these results are doubtful; see the notes after them.", "structure": {"cell": {"a": 14.773, "c": 9.832}, "sites": [["Ir", "6a", 0, 0, 0.25], ["Te", "36f", 0.0746, 0.1715, 0.0951], ["Br", "18e", 0.7296, 0, 0.25]], "relaxed_in": "r²SCAN+rVV10", "starting_structure": "a calculated one from the Materials Project"}, "values": {"static_permittivity": 23.1, "electronic_permittivity": 9.76, "ionic_permittivity": 13.4, "refractive_index": 3.12, "principal_refractive_indices": [2.848, 2.848, 3.613], "birefringence": 0.766, "reflectance_below_the_gap": 0.265, "electronic_polarisability_Å3_per_formula_unit": 55.1, "static_permittivity_tensor": [[13.0, 0, 0], [0, 13.0, 0], [0, 0, 43.4]], "electronic_permittivity_tensor": [[8.11, 0, 0], [0, 8.11, 0], [0, 0, 13.1]], "born_charges_e": [{"site": "Ir", "mean": -0.89, "tensor": [[-0.42, 0, 0], [0, -0.42, 0], [0, 0, -1.83]]}, {"site": "Te", "mean": 1.29, "tensor": [[1.11, 1.06, 1.59], [1.34, 1.14, 0.93], [3.05, 1.2, 1.63]]}, {"site": "Br", "mean": -2.29, "tensor": [[-3.18, 0, 0], [0, -1.03, -0.53], [0, -1.81, -2.66]]}], "infrared_active_frequencies_cm-1": [29, 29, 60, 76, 100, 114, 116, 122, 130, 136, 155, 164, 174, 177], "permittivity_that_each_adds": [2.84, 0.58, 0.08, 6.45, 0.67, 0.01, 0.01, 1.16, 0.22, 0.74, 0.0, 0.28, 0.06, 0.29], "other_optical_frequencies_cm-1": [22, 39, 43, 64, 65, 80, 89, 91, 91, 99, 104, 120, 129, 130, 130, 146, 157, 157, 162, 165, 165, 174, 178, 179], "highest_polar_longitudinal_frequency_cm-1": 185}, "ground_state": {"method": "r²SCAN+rVV10", "program": "dft", "energy_above_hull_meV_per_atom": 0, "magnetic_order": "none"}, "notes_on_the_results": {"notes": ["The least direct gap is only 1.42 eV in r²SCAN+rVV10, whose gaps are usually too narrow, so the electronic permittivity and the figures that grow with it may be too large. In our tests r²SCAN's ε∞ was 7% above measurement in GaAs, but 29% in Cu₂O, whose band edge has d states.", "Of the 13.4 that the ions add to the mean permittivity, 6.45 comes from the vibration at 76 cm⁻¹ (kinetic energy 81% Br and 17% Te), 2.84 from that at 29 cm⁻¹ (89% Br) and 1.16 from that at 122 cm⁻¹ (63% Te and 36% Br). The polar vibrations' mean frequency, weighted by what each adds and taken over inverse squares, is 49 cm⁻¹.", "The lowest optical vibration's kinetic energy is 51% Br and 49% Te, and the highest one's 55% Te and 45% Ir.", "The structure's symmetry forbids piezoelectricity.", "The remaining notes are on the crystal's structure and ground state.", "The ground state's band edges weren't searched for again with spin–orbit coupling, so its gap with that may be too wide."], "on_the_method": {"known_error": "In our tests against measurements, in r²SCAN, electronic permittivities over 5, in transition metals' compounds, were typically 16% too high (12 crystals), and static ones from 20 to 40 were 16% off (20, mostly measured at room temperature)."}}, "run_times": {"this_property": ["r²SCAN+rVV10 finite-difference Γ-point phonons with their ground state (20 atoms, 54 k-points): 2.7 min on 16 vCPUs (AMD EPYC).", "r²SCAN DFPT permittivity and Born charges with their ground state (20 atoms, 54 k-points, further k-points of its own for the field's response): 92 s on 16 vCPUs (AMD EPYC).", "Together these used 67 vCPU-minutes."]}}